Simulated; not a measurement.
{"formula": "(NH4)2VOF4·H2O", "space_group": "P2_1/c", "property": "band gap", "method": {"name": "HSE06, without phonons or spin–orbit coupling", "program": "dft", "known_error": "In our tests on seven magnetic oxides of Ti or V, HSE06's gap was 0.9 to 2.2 eV wider than the measured one."}, "notes": ["Excitations within a partly filled d shell can absorb light far below this gap.", "Coordinates of k are in the reciprocal axes of the conventional cell.", "The remaining notes are on the crystal's structure and ground state.", "r²SCAN+U+rVV10 can choose the wrong magnetic order, or give one to a crystal that really has none.", "A U can give moments to a compound with one d electron that really has none, as it does the metal SrVO₃, and VO₂, whose ions really pair."], "caution": "The crystal's structure or ground state is in some doubt; see the notes after the results.", "structure": {"cell": {"a": 7.068, "b": 9.676, "c": 9.449, "beta": 98.57}, "sites": [["N", "4e", 0.1339, 0.1781, 0.0479], ["N", "4e", 0.2777, 0.6113, 0.8613], ["H", "4e", -0.0032, 0.6577, 0.4223], ["H", "4e", 0.1288, 0.148, 0.9425], ["H", "4e", 0.1394, 0.6006, 0.8083], ["H", "4e", 0.166, 0.2181, 0.5567], ["H", "4e", 0.2428, 0.1279, 0.1118], ["H", "4e", 0.3071, 0.5362, 0.9389], ["H", "4e", 0.289, 0.7073, 0.9073], ["H", "4e", 0.3738, 0.6038, 0.7907], ["H", "4e", 0.4546, 0.2307, 0.8272], ["H", "4e", 0.4394, 0.6233, 0.5602], ["V", "4e", 0.2772, 0.5393, 0.2373], ["O", "4e", 0.158, 0.6601, 0.1488], ["O", "4e", 0.4562, 0.1343, 0.8597], ["F", "4e", 0.0837, 0.0924, 0.7666], ["F", "4e", 0.2588, 0.6035, 0.4309], ["F", "4e", 0.3282, 0.0749, 0.5803], ["F", "4e", 0.4668, 0.1169, 0.2437]], "relaxed_in": "r²SCAN+U+rVV10 (U = 1 eV on V)", "starting_structure": "a calculated one from the Materials Project"}, "values": {"band_gap_eV": 4.46, "gap_type": "direct", "valence_top_at": "zone-boundary point k = (0, 0.5, 0)", "conduction_bottom_at": "zone-boundary point k = (0, 0.5, 0)", "least_direct_gap_eV": 4.46, "sizes_of_the_largest_moments_within_atomic_spheres_μB": {"V": 0.73, "O": 0.11}}, "ground_state": {"method": "r²SCAN+U+rVV10", "program": "dft", "energy_above_hull_meV_per_atom": 8, "band_gap_eV": 2.63, "magnetic_order": "ferromagnetic", "kind_of_order_is_decided_in_this_method": false}, "notes_on_the_results": {"notes": ["Both edges belong to the majority spin.", "The conduction bands are as low at a point near k = (0.47, 0, 0.2), to within 0.01 eV.", "The remaining notes are on the crystal's structure and ground state.", "The magnetic order is undecided, since the lowest states are too close to rank with confidence."]}, "run_times": {"this_property": ["HSE06 single point with band energies (76 atoms, 12 k-points, bands at 9 k-points, spin-polarised): 85 s on 32 vCPUs (Intel Xeon)."]}}